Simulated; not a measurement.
{"formula": "V4Co5As5", "space_group": "I-4", "property": "elastic stiffness", "method": {"name": "r²SCAN, from the stresses under strains of about 1% with the atoms relaxed, at 0 K", "program": "dft", "known_error": "In our tests of r²SCAN on semiconductors and insulators without moments, the bulk modulus was typically 6% from the measured one (167 crystals), and the shear modulus 4%, mostly too high (57)."}, "notes": ["The constants are the independent ones, in Voigt's notation, with x along a and y in the plane of a and b.", "The first three moduli are a polycrystal's, as Hill's means of Reuss's and Voigt's bounds, and they give the sound speeds and the Debye temperature. The hydrostatic bulk modulus is a single crystal's, in the limit of zero pressure. The minimum conductivity is Cahill's estimate of what vibrations alone would carry in the same solid fully disordered, at high temperature, and isn't the crystal's.", "An elastically stable crystal can still have unstable vibrations."], "structure": {"cell": {"a": 8.567, "c": 5.46}, "sites": [["V", "8g", 0.0986, 0.201, 0.2541], ["Co", "2a", 0, 0, 0], ["Co", "8g", 0.1066, 0.7109, 0.4824], ["As", "2c", 0, 0.5, 0.25], ["As", "8g", 0.0922, 0.2115, 0.7551]], "relaxed_in": "r²SCAN", "starting_structure": "a calculated one from the Open Quantum Materials Database"}, "values": {"bulk_modulus_GPa": 176, "shear_modulus_GPa": 86.7, "young_modulus_GPa": 223, "poisson_ratio": 0.29, "elastically_stable": true, "elastic_constants_GPa": {"C11": 281, "C12": 118, "C13": 126, "C33": 281, "C44": 96.5, "C66": 85.8, "C16": -9.7}, "density_g_per_cm3": 7.24, "hydrostatic_bulk_modulus_GPa": 176, "bulk_modulus_bounds_GPa": [176, 176], "shear_modulus_bounds_GPa": [86.1, 87.3], "universal_anisotropy_index": 0.07, "bulk_over_shear_modulus": 2.03, "young_moduli_along_x_y_z_GPa": [206, 206, 202], "linear_compressibilities_along_x_y_z_per_TPa": [1.92, 1.92, 1.83], "longitudinal_sound_speed_km_per_s": 6.35, "transverse_sound_speed_km_per_s": 3.46, "mean_sound_speed_km_per_s": 3.86, "debye_temperature_K": 473, "minimum_lattice_thermal_conductivity_W_per_m_K": 1.3}, "ground_state": {"method": "r²SCAN", "program": "dft", "energy_above_hull_meV_per_atom": 0, "magnetic_order": "none"}, "notes_on_the_results": {"notes": ["The remaining notes are on the crystal's structure and ground state.", "At its size, the gap in r²SCAN is typically 20 to 40% too narrow, by our tests, and can be under half the real one."]}, "run_times": {"this_property": ["r²SCAN relaxation in a fixed cell for the elastic constants, 5 runs (14 atoms, 256 k-points): from 18 s (2 steps) to 79 s (4 steps) on 16 vCPUs (AMD EPYC), summing to 4.1 min."]}}